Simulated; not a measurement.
{"formula": "Sc4RuIn3", "space_group": "P4/mmm", "property": "relaxed structure and formation energy", "method": {"name": "r²SCAN", "program": "dft", "known_error": "On alloys and other crystals with few anions or none in our tests, it missed measured formation enthalpies by 0.05 eV per atom and volumes by 1.5% on average. Its competing phases and elements may have used one too. Put on one zero, their energies agreed within 0.13 meV per atom in nine of ten, but about one magnetic run in fifty ended in another state."}, "notes": ["A learned potential took the relaxation's first steps, and DFT finished it. No distortion of lower symmetry was looked for, except any that an order of spins or orbitals brings, so the crystal may be unstable against one.", "The hull is built from a list of measured and predicted phases of these elements, in the same method. Most of those were relaxed by a learned potential and then loosely by DFT, which in a few left the potential's cell as it was.", "In our tests the cohesive energies of 22 transition metals missed by 0.4 eV per atom on average, and a compound carries its elements' errors in proportion.", "The states at the Fermi level are averaged over about 0.1 eV.", "A label such as Sc1 counts that element's sites, in the structure's order.", "Our list of phases has no other structure of this formula, so none was compared.", "r²SCAN can give a metal moments that are too large, or that the real one lacks, and can choose the wrong order."], "structure": {"cell": {"a": 3.297, "c": 15.334}, "sites": [["Sc", "2g", 0, 0, 0.0979], ["Sc", "2g", 0, 0, 0.365], ["Ru", "1c", 0.5, 0.5, 0], ["In", "1d", 0.5, 0.5, 0.5], ["In", "2h", 0.5, 0.5, 0.2329]], "relaxed_in": "r²SCAN", "before_relaxation": {"source": "a calculated one from the Alexandria database", "space_group": "P4/mmm", "cell": {"a": 3.339, "c": 15.036}, "sites": [["Sc", "2g", 0, 0, 0.1], ["Sc", "2g", 0, 0, 0.3661], ["Ru", "1c", 0.5, 0.5, 0], ["In", "1d", 0.5, 0.5, 0.5], ["In", "2h", 0.5, 0.5, 0.2343]]}}, "values": {"formation_energy_eV_per_atom": -0.6, "energy_above_hull_meV_per_atom": 6, "cohesive_energy_eV_per_atom": 4.3, "band_gap_eV": 0.0, "states_at_fermi_level_per_eV_per_atom": 0.4, "unenhanced_sommerfeld_coefficient_mJ_per_K2_per_mol_of_atoms": 0.95, "density_g_per_cm3": 6.23, "volume_Å3_per_atom": 20.84, "magnetic_order": "antiferromagnetic", "kind_of_order_is_decided_in_this_method": true, "net_moment_μB_per_formula_unit": 0.0, "dimensions_of_bonding": 3, "is_polar": false, "nearest_neighbours_Å": {"Sc–Ru": 2.77, "Sc–In": 3.09}, "neighbours": {"Sc1": "4 Ru at 2.77 Å, 5 Sc (1 at 3.00 and 4 at 3.30 Å) and 4 In at 3.12 Å", "Sc2": "8 In (4 at 3.09 and 4 at 3.12 Å) and 4 Sc at 3.30 Å [cuboctahedron]", "Ru": "8 Sc at 2.77 Å [cube]", "In1": "8 Sc at 3.12 Å and 4 In at 3.30 Å [cuboctahedron]", "In2": "8 Sc (4 at 3.09 and 4 at 3.12 Å) and 4 In at 3.30 Å"}, "shortest_distances_of_other_pairs_Å": {"Ru–Ru": 3.3, "Ru–In": 3.57}, "lowest_mixture_of_other_formulas": [{"formula": "ScIn", "space_group": "P4/mmm", "share_of_atoms": 0.5, "formation_energy_eV_per_atom": -0.556, "structure_is_from": "the Materials Project"}, {"formula": "Sc2RuIn", "space_group": "P4/mmm", "share_of_atoms": 0.5, "formation_energy_eV_per_atom": -0.655}], "energy_above_that_mixture_meV_per_atom": 6}, "notes_on_the_results": {"notes": ["The formation energy is relative to hcp Sc (ferromagnetic in r²SCAN, unlike the real metal; the moments lower it by about 40 meV per atom), hcp Ru and tetragonal In.", "The relaxed crystal is itself among the listed phases, one from Alexandria."]}, "run_times": {"relaxation_and_ground_state": ["The learned potential PET-MAD, first guess at the structure, which DFT may not use (8 atoms): 9 s on 4 vCPUs (Intel Xeon).", "r²SCAN single point, 8 runs: from 11 s (8 atoms, 50 k-points, spin-polarised) to 56 s (8 atoms, 512 k-points, spin-polarised) on 4 vCPUs (AMD EPYC), summing to 3.8 min.", "r²SCAN single point, 4 runs (16 atoms, 128 k-points, spin-polarised, light settings): 15 to 23 s each on 16 vCPUs (AMD EPYC), summing to 70 s.", "r²SCAN relaxation, 3 runs (8 atoms, spin-polarised): from 16 s (256 k-points, 4 steps) to 34 s (512 k-points, 5 steps) on 16 vCPUs (AMD EPYC), summing to 81 s.", "r²SCAN single point, 4 runs (16 atoms, 128 k-points, spin-polarised, light settings): 43 to 50 s each on 4 vCPUs (AMD EPYC), summing to 3.1 min.", "r²SCAN single point (32 atoms, 64 k-points, spin-polarised, light settings): 58 s on 16 vCPUs (AMD EPYC).", "r²SCAN single point with band energies (8 atoms, 512 k-points, bands at 141 k-points, spin-polarised): 29 s on 16 vCPUs (AMD EPYC).", "Together these used 92 vCPU-minutes."]}}